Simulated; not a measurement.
{"material": "amorphous SiO₂/largely crystalline HfO₂ with an oxide layer of 50% Bi and 50% Ge", "family": "dipole layers between amorphous silica and largely crystalline hafnia", "design": {"dopant": "Ge", "codopant": "Bi", "share": 50}, "added_cations_1e14_per_cm2": {"Bi": 3.63, "Ge": 3.63}, "method": "Learned potentials made this structure. NEP89 quenched the two films, and PET-MAD relaxed them, and then, with every mass set to 25 u, melted the middle of the stack at 5000 K, held it at 3200 K for 4.5 ps, cooled it to 1400 K in 9 ps and then to 100 K, and relaxed it. r²SCAN at 500 eV (PAW, Γ point, dipole correction) then relaxed it for up to 12 steps, towards 0.12 eV/Å. Atoms tagged 0 stayed where the potentials put them, and those tagged 2 moved as one body. The undoped stacks' and crystalline oxides' values were calculated beforehand in the DFT code, with the same PAW files. A threshold shift is the vacuum step of a blank, which is the same stack with a layer of HfO₂, less this stack's.", "check_against_measurements": "This method missed its check: for six elements, differences between mean shifts were 0.32 V off, where 0.25 was allowed and predicting no change gives 0.44. That supports a large change's direction, and not its size. The other quantities are unchecked. No measured shift was compared for Bi. No measured shift was compared for Ge.", "limits": "There is no silicon channel, gate metal or fixed charge, and the layer was put at the interface by hand. The potentials have no explicit long-range electrostatics. PET-MAD's energies favour large dipoles more than r²SCAN's do, so it probably exaggerates differences between layers. The slab's free faces can set its gap. The melt's height is fixed by an assumed volume for each oxide, which the added thickness mostly repeats.", "note": "This is one small glass. Its step scatters from glass to glass by 0.6 to 1.2 V, depending on the layer, so only the mean of many is a prediction. A state's shares are as the DFT code divides it among the atoms, and another division would give other shares.", "zero_of_the_shifts": "The blank only adds HfO₂ to HfO₂, which should shift nothing, yet its vacuum step lies 0.26 ± 0.05 V from that of the stack with no layer, for an unknown cause. So the zero of these shifts is unsure by about that much, and those from the blank were mostly more negative than the measured ones.", "threshold_shift_of_all_cells_V": {"mean": -0.493, "standard_error": 0.067, "cells": 128, "mean_from_the_stack_with_no_layer": -0.228}, "r2SCAN": {"vacuum_step_hafnia_less_silica_eV": -0.632, "slab_gap_eV": 4.097, "highest_filled_state_shares": {"Si": 0.0, "O": 0.95, "Hf": 0.05, "Ge": 0.0, "Bi": 0.0}, "lowest_empty_state_shares": {"Si": 0.01, "O": 0.5, "Hf": 0.11, "Ge": 0.08, "Bi": 0.3}, "threshold_shift_V": -1.201, "largest_force_left_eV_per_angstrom": 0.416, "dopants": {"Bi": {"effective_coordination_number": 3.64, "oxygen_bond_angstrom": 2.16, "share_of_its_oxygens_on_Si": 0.36, "share_of_its_oxygens_on_Hf": 0.5}, "Ge": {"effective_coordination_number": 3.98, "oxygen_bond_angstrom": 1.765, "share_of_its_oxygens_on_Si": 0.13, "share_of_its_oxygens_on_Hf": 0.67}}, "Si_O_Si_bridges": 43, "oxygens_on_one_Si": 10, "O_O_bonds": 0}, "structure_from_the_learned_potentials": {"cell_angstrom": [10.5, 10.5, 30.0], "elements": "Si O O O O Si O Si O O O O O O O O Si O O O O Si Si O Si Si Si Si O O O O O O O O O Si O O O Si Si O O O Si O Si Si Si Si O O Si O O O O O O O Si Si O O Si Si O Si O O Hf O O O Hf O O Hf O Hf Hf Hf O O O Hf Hf Hf O O O O O O O O O O O Hf O Hf Hf O O O Hf Hf O Hf O Hf O O O O O Hf Hf O O O O O Hf O O O O Hf Hf O Hf O O O O O O O Hf Hf O Ge O O Bi O O O O Ge Ge O O O Ge Bi O O O O Bi Bi", "tags": "1111100110011010000000000111011101111111110010011001101101101011000000012121111111212112121212121221222211211111112122222122211122122111222212221111111111111111111111", "positions_angstrom": [[1.555, 9.7, 11.566], [5.939, 3.704, 11.516], [8.134, 9.628, 13.188], [1.767, 8.139, 11.263], [4.174, 0.043, 10.656], [8.188, 0.898, 7.04], [1.486, 5.811, 5.391], [4.22, 0.098, 12.281], [10.425, 4.492, 16.18], [5.612, 6.841, 7.388], [10.018, 4.666, 8.65], [8.053, 3.179, 10.018], [10.061, 4.933, 13.685], [2.063, 1.444, 8.011], [8.762, 9.189, 10.587], [3.98, 1.221, 6.062], [5.26, 0.381, 6.633], [0.76, 6.857, 7.706], [5.217, 0.581, 8.234], [10.128, 4.132, 6.144], [8.543, 2.496, 7.367], [6.962, 6.324, 8.186], [1.515, 7.2, 6.3], [6.756, 0.891, 6.228], [4.861, 9.972, 9.342], [1.561, 6.531, 11.262], [9.355, 2.365, 10.593], [7.312, 1.98, 15.104], [9.312, 0.175, 6.066], [0.853, 2.75, 14.355], [8.132, 5.102, 11.813], [2.017, 5.167, 14.911], [3.102, 7.544, 6.514], [0.089, 9.904, 12.245], [4.729, 1.574, 12.657], [2.526, 5.876, 12.307], [6.259, 9.382, 9.931], [10.363, 1.609, 14.928], [1.632, 10.494, 10.194], [10.316, 1.692, 9.466], [6.646, 5.454, 9.571], [5.337, 3.048, 12.9], [1.259, 4.335, 6.104], [4.125, 8.691, 8.649], [1.776, 5.812, 9.838], [7.865, 5.227, 7.321], [2.407, 1.551, 6.381], [10.47, 6.252, 11.556], [9.729, 4.921, 12.087], [0.943, 5.465, 8.527], [9.067, 4.085, 7.399], [7.733, 9.16, 9.341], [9.862, 7.719, 16.033], [0.387, 9.993, 7.93], [8.983, 10.099, 11.914], [8.84, 1.862, 14.481], [1.448, 0.438, 5.685], [8.795, 1.174, 11.547], [4.216, 3.98, 13.496], [7.754, 7.709, 8.619], [10.183, 3.489, 11.455], [8.077, 10.421, 8.385], [7.153, 4.377, 10.691], [0.687, 4.349, 14.728], [0.643, 8.482, 5.748], [5.111, 9.277, 6.309], [0.287, 9.986, 6.307], [4.492, 8.036, 7.192], [2.027, 2.975, 5.647], [0.948, 0.635, 8.931], [1.867, 4.512, 7.608], [2.635, 10.283, 12.623], [8.46, 9.742, 23.07], [8.672, 2.693, 20.936], [4.579, 9.735, 24.557], [1.857, 9.467, 17.33], [9.829, 0.89, 20.484], [6.045, 2.494, 20.447], [9.1, 8.23, 18.637], [2.432, 6.201, 19.131], [3.356, 6.565, 20.835], [5.018, 7.911, 20.507], [0.625, 0.981, 24.168], [2.135, 9.738, 19.432], [7.345, 0.993, 22.787], [9.32, 3.64, 18.582], [9.084, 6.226, 20.864], [5.877, 0.988, 24.181], [5.562, 5.767, 17.719], [3.217, 6.226, 23.076], [3.154, 1.112, 19.312], [1.77, 9.728, 24.595], [3.938, 8.895, 18.689], [4.58, 6.23, 24.558], [7.702, 6.11, 17.003], [1.772, 6.226, 24.595], [4.756, 9.08, 16.192], [7.025, 6.242, 24.609], [1.775, 2.727, 24.594], [5.959, 6.19, 20.84], [4.63, 4.486, 22.593], [0.628, 7.979, 24.172], [4.626, 0.983, 22.596], [0.627, 4.478, 24.171], [6.538, 9.221, 14.384], [4.086, 4.899, 18.9], [4.582, 2.738, 24.55], [1.804, 3.23, 18.044], [7.282, 2.435, 18.595], [9.936, 8.12, 20.496], [6.542, 4.363, 18.805], [4.912, 0.822, 20.39], [3.435, 3.07, 20.851], [9.834, 4.369, 20.494], [9.872, 0.993, 22.584], [3.368, 6.759, 17.309], [9.877, 7.987, 22.588], [4.63, 7.978, 22.598], [9.83, 9.742, 24.542], [5.876, 4.488, 24.183], [8.463, 6.242, 23.076], [6.016, 9.667, 20.137], [7.348, 7.99, 22.791], [7.025, 2.739, 24.603], [7.022, 9.74, 24.6], [8.703, 9.692, 20.98], [5.208, 4.384, 20.512], [3.54, 9.681, 21.014], [2.099, 0.978, 22.78], [9.831, 6.236, 24.549], [5.8, 0.991, 18.36], [8.461, 2.743, 23.072], [3.216, 9.729, 23.078], [0.69, 9.768, 20.881], [5.838, 9.496, 17.884], [0.988, 5.057, 19.693], [9.874, 4.49, 22.587], [2.103, 7.977, 22.786], [7.347, 4.495, 22.792], [2.099, 4.478, 22.781], [0.713, 2.569, 20.605], [9.833, 2.738, 24.544], [5.878, 7.986, 24.185], [3.215, 2.73, 23.073], [6.586, 2.943, 13.979], [0.135, 3.371, 17.489], [7.422, 8.997, 16.604], [6.011, 7.542, 18.547], [7.391, 5.38, 14.961], [0.665, 0.647, 18.867], [8.608, 0.916, 18.794], [0.297, 0.057, 14.924], [5.482, 5.21, 15.84], [8.48, 7.655, 17.114], [2.19, 2.575, 19.663], [5.124, 9.503, 13.032], [2.414, 8.112, 15.06], [6.592, 0.568, 15.185], [3.146, 8.431, 16.668], [0.474, 8.424, 14.392], [6.822, 7.264, 14.344], [7.384, 2.683, 16.565], [1.24, 7.807, 19.414], [10.357, 1.859, 16.58], [3.726, 5.928, 14.032], [10.033, 10.271, 17.345]]}, "structure_after_r2SCAN": {"cell_angstrom": [10.5, 10.5, 30.0], "elements": "Si O O O O Si O Si O O O O O O O O Si O O O O Si Si O Si Si Si Si O O O O O O O O O Si O O O Si Si O O O Si O Si Si Si Si O O Si O O O O O O O Si Si O O Si Si O Si O O Hf O O O Hf O O Hf O Hf Hf Hf O O O Hf Hf Hf O O O O O O O O O O O Hf O Hf Hf O O O Hf Hf O Hf O Hf O O O O O Hf Hf O O O O O Hf O O O O Hf Hf O Hf O O O O O O O Hf Hf O Ge O O Bi O O O O Ge Ge O O O Ge Bi O O O O Bi Bi", "tags": "1111100110011010000000000111011101111111110010011001101101101011000000012121111111212112121212121221222211211111112122222122211122122111222212221111111111111111111111", "positions_angstrom": [[1.445, 9.667, 11.583], [5.932, 3.444, 11.36], [8.06, 9.594, 13.142], [1.529, 8.108, 11.246], [4.153, 0.112, 10.614], [8.188, 0.898, 7.04], [1.486, 5.811, 5.391], [4.08, 0.206, 12.235], [10.234, 4.317, 16.239], [5.612, 6.841, 7.388], [10.018, 4.666, 8.65], [8.076, 3.19, 9.927], [9.945, 4.843, 13.744], [2.063, 1.444, 8.011], [8.756, 9.177, 10.577], [3.98, 1.221, 6.062], [5.26, 0.381, 6.633], [0.76, 6.857, 7.706], [5.217, 0.581, 8.234], [10.128, 4.132, 6.144], [8.543, 2.496, 7.367], [6.962, 6.324, 8.186], [1.515, 7.2, 6.3], [6.756, 0.891, 6.228], [4.861, 9.972, 9.342], [1.34, 6.502, 11.323], [9.33, 2.36, 10.567], [6.901, 1.884, 15.196], [9.312, 0.175, 6.066], [0.431, 2.473, 14.389], [7.994, 4.959, 11.873], [1.964, 4.523, 14.874], [3.102, 7.544, 6.514], [0.005, 9.951, 12.296], [4.334, 1.749, 12.642], [2.176, 5.919, 12.504], [6.255, 9.384, 9.937], [9.94, 1.419, 15.082], [1.574, 10.462, 10.208], [10.311, 1.688, 9.461], [6.637, 5.441, 9.566], [5.197, 3.119, 12.798], [1.259, 4.335, 6.104], [4.125, 8.691, 8.649], [1.672, 5.786, 9.91], [7.865, 5.227, 7.321], [2.407, 1.551, 6.381], [10.243, 6.195, 11.55], [9.6, 4.841, 12.151], [0.943, 5.465, 8.527], [9.067, 4.085, 7.399], [7.724, 9.159, 9.333], [9.27, 7.759, 16.106], [0.387, 9.993, 7.93], [8.928, 10.121, 11.877], [8.432, 1.727, 14.634], [1.448, 0.438, 5.685], [8.701, 1.177, 11.501], [4.464, 4.47, 13.207], [7.754, 7.709, 8.619], [10.129, 3.449, 11.484], [8.077, 10.421, 8.385], [7.102, 4.299, 10.647], [0.464, 4.066, 14.789], [0.643, 8.482, 5.748], [5.111, 9.277, 6.309], [0.287, 9.986, 6.307], [4.492, 8.036, 7.192], [2.027, 2.975, 5.647], [0.948, 0.635, 8.931], [1.867, 4.512, 7.608], [2.561, 10.228, 12.594], [8.123, 9.599, 23.283], [8.366, 2.581, 21.16], [4.242, 9.592, 24.769], [1.287, 9.268, 17.599], [9.42, 0.775, 20.696], [5.666, 2.322, 20.571], [8.633, 8.121, 18.767], [2.1, 6.168, 19.307], [3.034, 6.279, 21.124], [4.616, 7.673, 20.745], [0.288, 0.838, 24.38], [1.685, 9.503, 19.742], [7.008, 0.85, 23.0], [9.055, 3.522, 18.724], [8.75, 6.06, 21.062], [5.539, 0.845, 24.394], [5.37, 5.526, 17.893], [2.88, 6.083, 23.289], [2.744, 0.884, 19.502], [1.433, 9.585, 24.808], [3.321, 8.221, 19.134], [4.242, 6.087, 24.771], [7.359, 5.971, 17.045], [1.434, 6.082, 24.808], [3.928, 8.936, 16.536], [6.687, 6.099, 24.822], [1.437, 2.584, 24.807], [5.67, 6.016, 21.004], [4.292, 4.343, 22.806], [0.29, 7.836, 24.384], [4.288, 0.84, 22.808], [0.289, 4.335, 24.383], [6.442, 9.228, 14.261], [3.802, 4.903, 19.037], [4.245, 2.595, 24.763], [1.498, 2.971, 18.165], [6.794, 2.183, 18.696], [9.453, 7.969, 20.695], [6.259, 4.173, 19.005], [4.486, 0.676, 20.594], [3.106, 2.896, 20.993], [9.559, 4.215, 20.659], [9.535, 0.85, 22.796], [2.411, 6.539, 17.289], [9.539, 7.844, 22.801], [4.292, 7.835, 22.811], [9.492, 9.599, 24.754], [5.539, 4.345, 24.396], [8.125, 6.099, 23.289], [5.483, 9.477, 20.207], [7.01, 7.847, 23.003], [6.688, 2.596, 24.816], [6.685, 9.596, 24.813], [8.275, 9.58, 21.18], [4.838, 4.257, 20.703], [3.135, 9.581, 21.246], [1.761, 0.835, 22.992], [9.493, 6.093, 24.762], [5.338, 0.772, 18.468], [8.123, 2.6, 23.285], [2.878, 9.586, 23.29], [0.264, 9.613, 21.142], [5.205, 9.239, 18.026], [0.739, 4.871, 19.837], [9.537, 4.347, 22.8], [1.766, 7.834, 22.999], [7.01, 4.352, 23.005], [1.762, 4.335, 22.994], [0.384, 2.405, 20.797], [9.496, 2.595, 24.756], [5.541, 7.842, 24.398], [2.878, 2.587, 23.285], [6.273, 2.849, 14.022], [-0.154, 3.239, 17.612], [6.801, 8.87, 16.718], [5.636, 7.346, 18.64], [6.926, 5.331, 14.964], [0.231, 0.449, 19.107], [8.189, 0.823, 18.996], [-0.195, -0.147, 15.047], [5.084, 5.136, 15.965], [7.941, 7.6, 17.253], [1.835, 2.411, 19.819], [5.075, 9.66, 12.949], [1.707, 8.009, 15.052], [6.197, 0.453, 15.215], [2.342, 8.189, 16.707], [-0.219, 8.3, 14.361], [6.43, 7.253, 14.356], [6.897, 2.568, 16.658], [0.73, 7.61, 19.741], [9.997, 1.71, 16.718], [3.338, 5.917, 14.266], [9.641, 10.115, 17.55]]}, "run_times": ["melt and quench of 2 cells with the learned potential PET-MAD, 64 runs (166 atoms): 2,166 to 7,622 s each on 4 vCPUs (AMD EPYC, Intel Xeon).", "r²SCAN relaxation, 128 runs (166 atoms): 136 to 1,329 s each on 16 vCPUs (AMD EPYC, Intel Xeon).", "HSE06 single point, 4 runs (166 atoms): 404 to 640 s each on 16 vCPUs (AMD EPYC, Intel Xeon)."]}